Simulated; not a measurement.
{"formula": "Zr2Ir2BiSb", "space_group": "Pm", "property": "electric field gradients and quadrupole couplings", "method": {"name": "r²SCAN", "program": "dft", "known_error": "These runs use's own PAW data, which differ from the ground state's."}, "notes": ["Spin–orbit coupling is left out, which can move the gradients at and beside Ir, Bi and Sb. In our tests it moved some heavy elements' by next to nothing, and Bi's in Bi₂Se₃ by over half.", "The remaining notes are on the crystal's structure and ground state.", "With spin–orbit coupling a gap in r²SCAN is usually too narrow, so it needn't be nearer the real one than the gap without."], "caution": "Some of these results are doubtful; see the notes after them.", "values": {"sites": {"Zr1": {"Vzz_1e21_V_per_m2": 0.8, "asymmetry": 0.25, "isotope": "91Zr", "quadrupole_coupling_size_MHz": 3.42, "highest_NQR_line_MHz": 1.01}, "Zr2": {"Vzz_1e21_V_per_m2": 0.73, "asymmetry": 0.31, "isotope": "91Zr", "quadrupole_coupling_size_MHz": 3.11, "highest_NQR_line_MHz": 0.916}, "Zr3": {"Vzz_1e21_V_per_m2": 1.51, "asymmetry": 0.34, "isotope": "91Zr", "quadrupole_coupling_size_MHz": 6.42, "highest_NQR_line_MHz": 1.89}, "Zr4": {"Vzz_1e21_V_per_m2": 0.34, "asymmetry": 0.61, "isotope": "91Zr", "quadrupole_coupling_size_MHz": 1.46, "highest_NQR_line_MHz": 0.413}, "Zr5": {"Vzz_1e21_V_per_m2": 0.42, "asymmetry": 0.42, "isotope": "91Zr", "quadrupole_coupling_size_MHz": 1.78, "highest_NQR_line_MHz": 0.516}, "Zr6": {"Vzz_1e21_V_per_m2": -1.43, "asymmetry": 0.32, "isotope": "91Zr", "quadrupole_coupling_size_MHz": 6.09, "highest_NQR_line_MHz": 1.79}, "Zr7": {"Vzz_1e21_V_per_m2": -0.62, "asymmetry": 0.71, "isotope": "91Zr", "quadrupole_coupling_size_MHz": 2.65, "highest_NQR_line_MHz": 0.735}, "Zr8": {"Vzz_1e21_V_per_m2": -0.75, "asymmetry": 0.1, "isotope": "91Zr", "quadrupole_coupling_size_MHz": 3.19, "highest_NQR_line_MHz": 0.955}, "Ir1": {"Vzz_1e21_V_per_m2": 4.5, "asymmetry": 0.02, "isotope": "191Ir", "quadrupole_coupling_size_MHz": 88.9, "highest_NQR_line_MHz": 44.4}, "Ir2": {"Vzz_1e21_V_per_m2": 4.18, "asymmetry": 0.18, "isotope": "191Ir", "quadrupole_coupling_size_MHz": 82.5, "highest_NQR_line_MHz": 41.5}, "Ir3": {"Vzz_1e21_V_per_m2": -5.04, "asymmetry": 0.85, "isotope": "191Ir", "quadrupole_coupling_size_MHz": 99.5, "highest_NQR_line_MHz": 55.4}, "Ir4": {"Vzz_1e21_V_per_m2": 0.95, "asymmetry": 0.07, "isotope": "191Ir", "quadrupole_coupling_size_MHz": 18.7, "highest_NQR_line_MHz": 9.34}, "Ir5": {"Vzz_1e21_V_per_m2": -3.77, "asymmetry": 0.04, "isotope": "191Ir", "quadrupole_coupling_size_MHz": 74.4, "highest_NQR_line_MHz": 37.2}, "Ir6": {"Vzz_1e21_V_per_m2": -4.61, "asymmetry": 0.93, "isotope": "191Ir", "quadrupole_coupling_size_MHz": 90.9, "highest_NQR_line_MHz": 51.5}, "Ir7": {"Vzz_1e21_V_per_m2": 4.71, "asymmetry": 0.98, "isotope": "191Ir", "quadrupole_coupling_size_MHz": 93.0, "highest_NQR_line_MHz": 53.4}, "Ir8": {"Vzz_1e21_V_per_m2": 4.51, "asymmetry": 0.11, "isotope": "191Ir", "quadrupole_coupling_size_MHz": 88.9, "highest_NQR_line_MHz": 44.5}, "Bi1": {"Vzz_1e21_V_per_m2": 2.34, "asymmetry": 0.19, "Vzz_axis": "at 90° to its shortest bond (to Ir)", "isotope": "209Bi", "quadrupole_coupling_size_MHz": 23.9, "highest_NQR_line_MHz": 3.98}, "Bi2": {"Vzz_1e21_V_per_m2": 2.7, "asymmetry": 0.78, "Vzz_axis": "at 80° to its shortest bond (to Ir)", "isotope": "209Bi", "quadrupole_coupling_size_MHz": 27.5, "highest_NQR_line_MHz": 4.36}, "Bi3": {"Vzz_1e21_V_per_m2": 1.12, "asymmetry": 0.79, "Vzz_axis": "towards a neighbouring Ir", "isotope": "209Bi", "quadrupole_coupling_size_MHz": 11.5, "highest_NQR_line_MHz": 1.81}, "Bi4": {"Vzz_1e21_V_per_m2": 3.82, "asymmetry": 0.53, "Vzz_axis": "towards a neighbouring Ir", "isotope": "209Bi", "quadrupole_coupling_size_MHz": 39.0, "highest_NQR_line_MHz": 6.35}, "Sb1": {"Vzz_1e21_V_per_m2": 0.67, "asymmetry": 0.97, "isotope": "121Sb", "quadrupole_coupling_size_MHz": 8.78, "highest_NQR_line_MHz": 2.33}, "Sb2": {"Vzz_1e21_V_per_m2": -1.27, "asymmetry": 0.06, "isotope": "121Sb", "quadrupole_coupling_size_MHz": 16.7, "highest_NQR_line_MHz": 5.02}, "Sb3": {"Vzz_1e21_V_per_m2": 0.85, "asymmetry": 0.58, "isotope": "121Sb", "quadrupole_coupling_size_MHz": 11.1, "highest_NQR_line_MHz": 3.15}, "Sb4": {"Vzz_1e21_V_per_m2": 1.28, "asymmetry": 0.74, "isotope": "121Sb", "quadrupole_coupling_size_MHz": 16.8, "highest_NQR_line_MHz": 4.63}}}, "structure": {"cell": {"a": 11.061, "b": 4.513, "c": 11.07, "beta": 109.48}, "sites": [["Zr", "1a", 0, 0, 0], ["Zr", "1a", 0.2472, 0, 0.7512], ["Zr", "1a", 0.497, 0, 0.5024], ["Zr", "1a", 0.7495, 0, 0.2562], ["Zr", "1b", 0.1233, 0.5, 0.3802], ["Zr", "1b", 0.3745, 0.5, 0.1274], ["Zr", "1b", 0.6215, 0.5, 0.8755], ["Zr", "1b", 0.8744, 0.5, 0.6274], ["Ir", "1a", 0.0022, 0, 0.7517], ["Ir", "1a", 0.2463, 0, 0.5057], ["Ir", "1a", 0.5036, 0, 0.2573], ["Ir", "1a", 0.7481, 0, 0.0019], ["Ir", "1b", 0.1249, 0.5, 0.1222], ["Ir", "1b", 0.3694, 0.5, 0.8732], ["Ir", "1b", 0.6179, 0.5, 0.623], ["Ir", "1b", 0.8745, 0.5, 0.3838], ["Bi", "1a", 0.2486, 0, 0.2531], ["Bi", "1a", 0.4981, 0, 0.0027], ["Bi", "1a", 0.7482, 0, 0.7512], ["Bi", "1b", 0.8744, 0.5, 0.1286], ["Sb", "1a", 0.9984, 0, 0.5034], ["Sb", "1b", 0.1238, 0.5, 0.8761], ["Sb", "1b", 0.3721, 0.5, 0.627], ["Sb", "1b", 0.6237, 0.5, 0.3787]], "relaxed_in": "r²SCAN", "starting_structure": "a calculated one from the Open Quantum Materials Database"}, "ground_state": {"method": "r²SCAN", "program": "dft", "energy_above_hull_meV_per_atom": 1, "magnetic_order": "none"}, "notes_on_the_results": {"notes": ["The gradients are for atoms at rest. Vzz is the tensor's principal value of largest size. A coupling is the size of eQVzz/h, for the isotope's tabulated quadrupole moment Q (Stone, IAEA, INDC(NDS)-0833, 2021, and for Bi arXiv:2503.19488). A site's number counts its element's sites in the structure's order.", "By Löwdin's projections in the DFT code, Bi1's p orbital along the axis of Vzz holds 1.20 electrons, and the two across it 1.20 each on average; Bi2's p orbital along the axis of Vzz holds 1.19 electrons, and the two across it 1.20 each on average; Bi4's p orbital along the axis of Vzz holds 1.20 electrons, and the two across it 1.20 each on average. These counts move charge from anions to cations, so they compare only between sites with like neighbours, and to about 0.03 electron. In our tests an imbalance of under 0.2 electron followed the gradient poorly.", "The gradient at Ir1, Ir2, Ir3, Ir4, Ir5, Ir6, Ir7 and Ir8 is less sure than the known error says.", "Where the asymmetry is near 1, Vzz's sign and axis say little.", "The remaining notes are on the crystal's structure and ground state.", "The ground state's band edges weren't searched for again with spin–orbit coupling, so its gap with that may be too wide.", "Spin–orbit coupling narrows the gap in r²SCAN little, if at all. In our tests on such compounds of Pb, Bi or Po, that gap was typically 20 to 30% narrower than HSE06's, which may itself be too wide."]}, "run_times": {"this_property": ["r²SCAN single point with electric field gradients (24 atoms, 72 k-points): 3.7 min on 4 vCPUs (Intel Xeon).", "r²SCAN single point (24 atoms, 72 k-points): 49 s on 16 vCPUs (AMD EPYC).", "Together these used 28 vCPU-minutes."]}}